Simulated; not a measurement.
{"series": "The resistivity of foreign atoms on the Ti site 4d of Ti5Si3", "what_changes": "the foreign element", "about": "These values are gathered from the members' own records, and the series may have further members that aren't given here. A pair of members is compared in the methods that have both. The methods disagree on it if two put it in opposite orders, each by more than any stated margin, and it's otherwise too close to tell if one is within that margin. Signs are counted likewise. A percentage is null where the mean size is within the margin. Agreement between methods doesn't show that they're right.", "quantities": [{"quantity": "the added resistivity in the dilute limit, in µΩ·cm per at.%, as a mean over directions", "methods_and_checks": ["The cold residual resistivity of a lone relaxed defect, by plane-wave PAW DFT, with no spin–orbit coupling. This method passed its lab check on elemental metals. The main method differed from the measured residual resistivities of 67 solutes and vacancies, in 12 elemental metals, by 30% on average, where our limit for passing is 35%. The 6 vacancies were off by a factor of 1.6 on average (5 too high), and the 12 solutes in cobalt by a factor of 1.6 on average (11 too low). The worst was a magnetic solute, too low by a factor of 4.9 in r²SCAN, but within a quarter in three other functionals. The main method differed from 6 less certain values, among them Ru's only two, by a factor of 2.3 on average. We found no measurement for Rh, Ir or a compound."], "members": [{"member": "C beside a vacancy on the Ti site 4d", "note": "Defects add very much in this crystal, as they do in semimetals. The value is only the slope at vanishing concentration, with the pure, cold crystal's Fermi level. A whole at.% would shift and blur the bands, and may add far less, as it may at room temperature. In r²SCAN it's only metastable, since the same atoms are 0.67 eV lower as a pair: C on one of Si's sites, near Si on the Ti site 4d.", "r²SCAN": 122.0, "PBEsol": 116.0, "RPBE": 122.0, "LAK": 125.0}, {"member": "N beside a vacancy on the Ti site 4d", "note": "Defects add very much in this crystal, as they do in semimetals. The value is only the slope at vanishing concentration, with the pure, cold crystal's Fermi level. A whole at.% would shift and blur the bands, and may add far less, as it may at room temperature. In r²SCAN it's only metastable, since the same atoms are 0.42 eV lower as a pair: N at a vacancy of Si, near Si on the Ti site 4d.", "r²SCAN": 111.0, "PBEsol": 107.0, "RPBE": 110.0, "LAK": 113.0}, {"member": "O beside a vacancy on the Ti site 4d", "note": "Defects add very much in this crystal, as they do in semimetals. The value is only the slope at vanishing concentration, with the pure, cold crystal's Fermi level. A whole at.% would shift and blur the bands, and may add far less, as it may at room temperature. In r²SCAN it's only metastable, since the same atoms are 0.21 eV lower as a pair: O at a vacancy of Si, near Si on the Ti site 4d.", "r²SCAN": 120.0, "PBEsol": 115.0, "RPBE": 119.0, "LAK": 122.0}, {"member": "Cl off the middle of the Ti site 4d", "note": "Defects add very much in this crystal, as they do in semimetals. The value is only the slope at vanishing concentration, with the pure, cold crystal's Fermi level. A whole at.% would shift and blur the bands, and may add far less, as it may at room temperature. In r²SCAN it's only metastable, since the same atoms are 1.11 eV lower as a pair: Cl on one of Si's sites, near Si on the Ti site 4d.", "r²SCAN": 122.0, "PBEsol": 113.0, "RPBE": 121.0, "LAK": 125.0}], "agreement": {"margin": 0.1, "all methods": {"on_each_member's_sign": {"agree": 4, "disagree": 0}, "on_each_pair's_order": {"agree": 4, "disagree": 1, "too_close_to_tell": 1}}, "PBEsol against r²SCAN": {"on_each_member's_sign": {"agree": 4, "disagree": 0}, "on_each_pair's_order": {"agree": 4, "disagree": 1, "too_close_to_tell": 1}, "mean_difference": -6.0, "mean_absolute_difference_as_percent_of_the_mean_size": 5.1, "mean_absolute_difference_in_changes_between_members_as_percent_of_their_mean_size": 45.7}, "RPBE against r²SCAN": {"on_each_member's_sign": {"agree": 4, "disagree": 0}, "on_each_pair's_order": {"agree": 5, "disagree": 0, "too_close_to_tell": 1}, "mean_difference": -0.75, "mean_absolute_difference_as_percent_of_the_mean_size": 0.6, "mean_absolute_difference_in_changes_between_members_as_percent_of_their_mean_size": 8.6}, "LAK against r²SCAN": {"on_each_member's_sign": {"agree": 4, "disagree": 0}, "on_each_pair's_order": {"agree": 5, "disagree": 0, "too_close_to_tell": 1}, "mean_difference": 2.5, "mean_absolute_difference_as_percent_of_the_mean_size": 2.1, "mean_absolute_difference_in_changes_between_members_as_percent_of_their_mean_size": 11.4}}}]}